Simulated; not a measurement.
{"formula": "YTe2S", "space_group": "Cmcm", "property": "relaxed structure and formation energy", "method": {"name": "r²SCAN+rVV10", "program": "dft", "known_error": "On layered crystals in our tests, it missed measured formation enthalpies by 0.08 eV per atom and volumes by 1.9% on average. Its competing phases and elements may have used any of our builds. Put on one zero, their energies agreed within 0.13 meV per atom in nine of ten, but about one magnetic run in fifty ended in another state."}, "notes": ["A learned potential took the relaxation's first steps, and DFT finished it. No distortion of lower symmetry was looked for, except any that an order of spins or orbitals brings, so the crystal may be unstable against one.", "The values with spin–orbit coupling rest on a further run, with no atom moved. All the others leave it out.", "The hull is built from a list of measured and predicted phases of these elements, in the same method. Most of those were relaxed by a learned potential and then loosely by DFT, which in a few left the potential's cell as it was.", "In our tests the cohesive energies of 22 transition metals missed by 0.4 eV per atom on average, and a compound carries its elements' errors in proportion.", "The states at the Fermi level are averaged over about 0.1 eV.", "A label such as Te1 counts that element's sites, in the structure's order.", "The formation energy is relative to hcp Y (ferromagnetic in r²SCAN+rVV10, unlike the real metal; the moments lower that metal by about 40 meV per Y atom), trigonal Te and orthorhombic S₈.", "Our list of phases has no other structure of this formula, so none was compared."], "structure": {"cell": {"a": 4.143, "b": 24.318, "c": 4.246}, "sites": [["Y", "4c", 0, 0.183, 0.25], ["Te", "4c", 0, 0.5767, 0.25], ["Te", "4c", 0, 0.9234, 0.25], ["S", "4c", 0, 0.2938, 0.25]], "relaxed_in": "r²SCAN+rVV10", "before_relaxation": {"source": "a calculated one from the Alexandria database", "space_group": "Cmcm", "cell": {"a": 4.229, "b": 25.43, "c": 4.228}, "sites": [["Y", "4c", 0, 0.186, 0.25], ["Te", "4c", 0, 0.5833, 0.25], ["Te", "4c", 0, 0.9167, 0.25], ["S", "4c", 0, 0.2922, 0.25]]}}, "values": {"formation_energy_eV_per_atom": -1.287, "energy_above_hull_meV_per_atom": 85, "cohesive_energy_eV_per_atom": 4.39, "band_gap_eV": 0.0, "states_at_fermi_level_per_eV_per_atom": 0.15, "unenhanced_sommerfeld_coefficient_mJ_per_K2_per_mol_of_atoms": 0.36, "density_g_per_cm3": 5.84, "volume_Å3_per_atom": 26.74, "magnetic_order": "none", "formation_energy_with_spin_orbit_eV_per_atom": -1.281, "band_gap_with_spin_orbit_eV": 0.0, "states_at_fermi_level_with_spin_orbit_per_eV_per_atom": 0.15, "dimensions_of_bonding": 2, "is_polar": false, "nearest_neighbours_Å": {"Y–S": 2.69, "Te–Te": 2.97}, "neighbours": {"Y": "5 S (1 at 2.69 and 4 at 3.02 Å) and 4 Te (2 at 3.31 and 2 at 3.35 Å)", "Te1": "4 Te at 2.97 Å and 2 Y at 3.31 Å", "Te2": "4 Te at 2.97 Å and 2 Y at 3.35 Å", "S": "5 Y (1 at 2.69 and 4 at 3.02 Å)"}, "lowest_mixture_of_other_formulas": [{"formula": "Y2S3", "space_group": "Pnma", "share_of_atoms": 0.417, "formation_energy_eV_per_atom": -2.427, "structure_is_from": "the Materials Project"}, {"formula": "YTe3", "space_group": "Cmcm", "share_of_atoms": 0.333, "formation_energy_eV_per_atom": -1.081, "structure_is_from": "the Materials Project"}, {"formula": "Te", "share_of_atoms": 0.25}], "energy_above_that_mixture_meV_per_atom": 85}, "notes_on_the_results": {"notes": ["Through its 4 Te and 5 S, Y shares faces with 4 Y, edges with 4 Y, and corners with 4 Y.", "The strongest bonds, judged by their lengths, form layers, and the shortest contact between those is Te–Te at 4.26 Å.", "The Y₂S₃ in the mixture lies 10 meV per atom below a measured form, which is in space group P2_1/m (COD 4030479).", "No lower state came from starting with parallel spins."]}, "run_times": {"relaxation_and_ground_state": ["The learned potential PET-MAD, first guess at the structure, which DFT may not use (8 atoms): 12 s on 4 vCPUs (Intel Xeon).", "r²SCAN+rVV10 single point, 2 runs (8 atoms): 6 s (243 k-points, light settings) and 7 s (42 k-points, spin-polarised) on 4 vCPUs (AMD EPYC).", "r²SCAN+rVV10 single point, 2 runs (8 atoms, 243 k-points, spin-polarised, light settings): 6 to 8 s each on 16 vCPUs (AMD EPYC).", "r²SCAN+rVV10 relaxation, 2 runs (8 atoms): 12 s (243 k-points, 7 steps) and 13 s (480 k-points, 6 steps) on 16 vCPUs (AMD EPYC).", "r²SCAN+rVV10 single point with band energies (8 atoms, 200 k-points, bands at 254 k-points): 13 s on 16 vCPUs (AMD EPYC).", "r²SCAN+rVV10 single point with density of states (8 atoms, 100 k-points, 800-point k-mesh for the density of states): 9 s on 16 vCPUs (AMD EPYC).", "r²SCAN+rVV10+SOC single point with density of states (8 atoms, 100 k-points, 800-point k-mesh for the density of states): 32 s on 16 vCPUs (AMD EPYC).", "Together these used 26 vCPU-minutes."]}}